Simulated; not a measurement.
{"formula": "Mg2SiO4", "space_group": "P-3m1", "property": "point defect", "of": {"defect": "Si vacancy"}, "method": {"name": "r²SCAN supercell at one k-point, searched from several starting structures in PBEsol, corrected for its size, and set against HSE06's band edges", "program": "VASP 6.6.1, with our DFT code for the band edges and the permittivity, and pydefect 0.10.1 for the correction", "known_error": "This sort of defect wasn't checked systematically, but donors' levels deeper than 0.1 eV were 0.4 eV from measured ones on average, and anion vacancies' 0.6 eV; formation energies were 0.5 eV off for Schottky and Frenkel pairs, nearly all in halides, and a like calculation of neutral oxygen vacancies was 0.8 eV off."}, "notes": ["Charges from +2 to −4 were calculated, in a supercell of 84 atoms whose images lie 9.6 Å apart. There, at one mean-value k-point, away from Γ, VASP relaxed 60 defect structures with PBEsol, and then, with r²SCAN, the best at each charge that the defect held. A relaxation stops, often at its first step in the second functional, once it is predicted to gain under 4 meV more in the first or 8 meV in the second, and that gain is counted. One that runs out of steps may have up to 50 meV left. The size correction (after Kumagai and Oba) uses a static permittivity of 6.7 to 7.9 by axis.", "Each charge's spin was chosen at a k-point that splits degenerate levels, and in PBEsol unless another came close there, so a higher one may be the true one. Only the nearest neighbours are listed, so longer bonds may be left out.", "The remaining notes are on the crystal's structure and ground state.", "A real form can lie above another if it is made at high pressure or temperature. DFT can also misrank two forms, as r²SCAN puts rutile above anatase, and hcp Co above bcc.", "The gap in r²SCAN is typically 20 to 30% too narrow, by our tests."], "caution": "Some of these results are doubtful; see the notes after them.", "structure": {"cell": {"a": 5.939, "c": 4.777}, "sites": [["Mg", "1a", 0, 0, 0], ["Mg", "3f", 0.5, 0, 0.5], ["Si", "2d", "1/3", "2/3", 0.073], ["O", "2d", "1/3", "2/3", 0.735], ["O", "6i", 0.1884, 0.8116, 0.2232]], "relaxed_in": "r²SCAN", "starting_structure": "a calculated one from the Materials Project"}, "values": {"stable_charges": null, "transition_levels": null}, "ground_state": {"method": "r²SCAN", "program": "our DFT code", "energy_above_hull_meV_per_atom": 66, "magnetic_order": "none"}, "notes_on_the_results": {"notes": ["The band edges are HSE06's, by our DFT code, 6.7 eV apart. Aligned by the mean electrostatic potential, HSE06's valence-band top lies 0.87 eV below r²SCAN's, and its conduction-band bottom 0.18 eV above r²SCAN's, whose gap is 5.62 eV with the supercell's settings. Unless it is said below, a deep level stays put while those edges move, so its depth changes by that edge's shift.", "The defect's levels aren't settled, since at a charge of −3 a run didn't finish or didn't settle.", "The study goes on without counting those runs of the defect, so none of the numbers below is settled. As the Fermi level rises through the gap, the defect's charge goes from +2 to +1, then 0, then −3, then −4. (+2/+1) lies 0.94 eV above the valence-band top and 5.73 eV below the conduction-band bottom. (+1/0) lies 2.08 eV above the valence-band top and 4.59 eV below the conduction-band bottom. (0/−3) isn't settled: it comes out 3.07 eV above the valence-band top and 3.60 eV below the conduction-band bottom, but would move towards the trapped hole's level by as much as that one is too deep, divided by its change of charge. The crossing (0/−4) doesn't depend on that, and lies 3.58 eV above the valence-band top. (−3/−4) lies 5.12 eV above the valence-band top and 1.55 eV below the conduction-band bottom: its hole traps itself on a single O (one with 3 Mg neighbours). That comes from the closed shell's own orbital, counted from the band edge, which avoids the self-interaction that spreads such a carrier. This level moves with that edge, so HSE06's shift is no part of its depth.", "At a charge of −4, one Si atom nearby moves 1.8 Å, to lie between two empty sites, and then has 6 O at 1.84 to 1.89 Å. At a charge of 0, with two unpaired electrons and 88% of the atoms' spin on three O, one O atom nearby moves 1.6 Å, into the empty site, and then has 1 O at 1.38 Å. At a charge of +1, with one unpaired electron and 72% of the atoms' spin on one O, one O atom nearby moves 1.6 Å, into the empty site, and then has 2 O at 1.42 to 1.47 Å. At a charge of +2, one O atom nearby moves 2.1 Å, into the empty site, and then has 2 O at 1.45 Å, while one other O atom moves 2.0 Å, and 4 atoms have between them formed 3 O–O bonds of 1.46 Å. At a charge of −3 the defect has the trapped hole. 92% of its orbital is on one O. The O's 3 bonds to Mg, of 1.91 to 1.97 Å, lengthen by between 0.13 and 0.18 Å.", "Formation energy, not settled: 5.58 eV with the Fermi level in mid-gap (3.34 eV at the valence-band top and −5.97 eV at the conduction-band bottom), under the conditions of growth that favour the defect most, with a chemical potential, counted from the element at 0 K, of −6.89 eV for Si, in equilibrium with solid Mg₁₄Si₅O₂₄, solid MgSiO₃ from the Materials Project and solid Mg₃₂Si₁₆O₆₃(O₂). Under the conditions that favour it least, it costs 4.26 eV more. Where the energy is below zero, the defect would form until it had moved the Fermi level. These energies put the crystal 38 meV per atom above its competing phases of other formulas, so it is taken as level with them, which narrows the chemical potentials' range or fixes them.", "At a charge of −1 the defect can capture a hole from the valence-band top, which frees 3.52 eV. Its luminescence isn't settled, since its levels aren't, so these numbers are only for information. The atoms then move, by 2.5 amu^½ Å in mass-weighted distance, and give 1.22 eV to phonons, so the emission peaks at 2.29 eV. Of that relaxation, 0.47 eV is the correction for the cell's size, mostly for the ions' polarisation beyond it. The motion and its forces are only those within the cell. By the forces that set off that motion, the phonons' mean energy is 58 meV, and so the Huang–Rhys factor is 21. That makes the band 0.63 eV wide at half its height in the cold, and 0.70 eV at 300 K. The two states' parabolas cross 1.1 eV up, which is the classical barrier to capture without light. Any error in HSE06's gap passes into these energies. This capture is at the level (0/−1), 3.52 eV above the valence-band top and 3.15 eV below the conduction-band bottom. That isn't among the levels above, since the state at a charge of −1 misses being stable by 0.45 eV where it comes nearest. In that state, with one unpaired electron and 88% of the atoms' spin on two O, one O atom nearby moves 1.4 Å, into the empty site, and then has 1 O at 1.43 Å.", "At a charge of −2 at least one starting structure didn't settle, or rearranged the whole cell, and is left out. At a charge of −2 or above, the vacancy's holes can bond the anions around it in many ways. So further starting structures brought those anions together, or moved one towards the empty site. The most promising new structures, if any, were also relaxed in r²SCAN, and count where it finds them clearly lower. A still lower one isn't ruled out.", "The remaining notes are on the crystal's structure and ground state.", "The crystal lies 66 meV per atom above another structure of this formula, a measured one (COD 9014297) in space group Pnma."]}, "run_times": {"this_property": ["Our DFT code, r²SCAN single point (14 atoms, 80 k-points): 6 s on 4 vCPUs (AMD EPYC).", "Our DFT code, HSE06 single point (14 atoms, 48 k-points): 13 s on 16 vCPUs (AMD EPYC).", "Our DFT code, r²SCAN single point with band energies (14 atoms, 150 k-points, bands at 4 k-points): 9 s on 4 vCPUs (AMD EPYC).", "Our DFT code, r²SCAN DFPT Γ-point phonons, permittivity and Born charges with their ground state (14 atoms, 80 k-points, further k-points of its own for the field's response): 19 s on 16 vCPUs (AMD EPYC).", "pydefect, finite-size charge corrections, 60 runs: 2 to 5 s each on 4 vCPUs, summing to 2.6 min.", "Its runs, timed or not, include those on the perfect crystal, and any on an element, but not those behind its hull of competing phases."]}}